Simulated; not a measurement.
{"formula": "Th3As4", "space_group": "I-43d", "property": "Bader charges", "method": {"name": "r²SCAN+rVV10, with Bader's analysis of the density", "program": "our DFT code", "known_error": "In our tests on over 100 crystals, our DFT code's and VASP's mean charges of an element differed by 0.01 e in the median, and by about 0.3 e at most, in perchlorates, where our DFT code's match a calculation with all the electrons."}, "notes": ["A Bader charge is not an oxidation state: in a salt it's usually smaller, and in an alloy it also counts how the atoms share the space.", "Our own script averages the atoms' charges, and gives any maximum of the density on a bond between two like atoms of a non-metal or metalloid to those atoms.", "The values leave out spin–orbit coupling.", "The remaining notes are on the crystal's structure and ground state.", "With spin–orbit coupling a gap in r²SCAN+rVV10 is usually too narrow, so it needn't be nearer the real one than the gap without."], "caution": "The crystal's structure or ground state is in some doubt; see the notes after the results.", "values": {"mean_charges_e": {"Th": 1.95, "As": -1.46}, "mean_basin_volumes_Å3": {"Th": 22.1, "As": 27.1}}, "structure": {"cell": {"a": 8.872}, "sites": [["Th", "12a", 0.375, 0, 0.25], ["As", "16c", 0.0782, 0.0782, 0.0782]], "relaxed_in": "r²SCAN+rVV10", "starting_structure": "a calculated one from the Materials Project"}, "ground_state": {"method": "r²SCAN+rVV10", "program": "our DFT code", "energy_above_hull_meV_per_atom": 0, "magnetic_order": "none"}, "notes_on_the_results": {"notes": ["The remaining notes are on the crystal's structure and ground state.", "At its size, the gap in r²SCAN+rVV10 is typically 20 to 40% too narrow, by our tests, and can be under half the real one."]}, "run_times": {"this_property": ["Our DFT code, r²SCAN+rVV10 single point with Bader charges (14 atoms, 5×5×5 k-mesh): 31 s on 4 vCPUs (AMD EPYC)."]}}